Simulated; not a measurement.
{"formula": "Ca19In8N7", "space_group": "Fm-3m", "property": "orbital make-up of the electronic states", "method": {"name": "r²SCAN, with Löwdin's projections of the states", "program": "our DFT code", "known_error": "In our tests on 61 crystals, our DFT code and VASP agreed within 0.05 eV on a centre and 1 point on a share nine times in ten, but another choice of orbitals often changes a share by 10 to 60% of itself, and typically moves a centre by 0.1 eV, or by 0.3 for an early metal's d and 0.7 for a metal's p."}, "notes": ["Our DFT code projects the states on free atoms' orbitals, made orthogonal by Löwdin's method, and our own script averages over energy, so counts and shares are approximate.", "A shell's centre is the mean energy of the middle 80% of its filled states, over all its element's atoms, and its marks are the means around their 10% and 90% points. Its count includes its share of the bonds, so a formally empty shell has one too.", "What a shell has below the lowest energy that is counted, as in the 2s bands of N, O and F, is left out, so its count can be short.", "Energies are from the Fermi level, and states are counted down to −12 eV, or −17 for In 5s. A shell may have gaps between its marks, so its centre is a mean and needn't be a level. Weight in a distant band can pull a mark far out, and the centre too.", "Densities of states are of both spins, and are converged to about 5%, except beside narrow peaks and in dips. Those at the Fermi level are averaged over about 0.1 eV, so beside a steep edge they take in its tail.", "The rest of the states lies in shells that aren't named, such as most elements' outer s, or in no orbital, as between the atoms. Most metals' empty p shells aren't projected on, so their neighbours' counts and shares take in part of that weight.", "The empty d shell of Ca is projected on for the shares, and not for the counts.", "The d shell of Ca is wide enough to take in part of the neighbours' states, so its weight at the Fermi level can be too high.", "These states are calculated without spin–orbit coupling, which would split In 5p."], "caution": "The crystal's structure or ground state is in some doubt; see the notes after the results.", "structure": {"cell": {"a": 14.675}, "sites": [["Ca", "4a", 0, 0, 0], ["Ca", "24e", 0.3337, 0, 0], ["Ca", "48h", 0, 0.1635, 0.1635], ["In", "32f", 0.3246, 0.3246, 0.3246], ["N", "4b", 0.5, 0.5, 0.5], ["N", "24e", 0.174, 0, 0]], "relaxed_in": "r²SCAN", "starting_structure": "a calculated one from the Materials Project"}, "values": {"filled_shells": {"In 5s": {"electrons_per_atom": 1.4, "centre_eV": -5.42, "lower_mark_eV": -7.8, "upper_mark_eV": -2.6}, "In 5p": {"electrons_per_atom": 2.9, "centre_eV": -1.92, "lower_mark_eV": -5.1, "upper_mark_eV": -0.7}, "N 2p": {"electrons_per_atom": 4.9, "centre_eV": -2.33, "lower_mark_eV": -3.1, "upper_mark_eV": -1.6}}, "states_at_the_fermi_level_per_eV_per_atom": 0.16, "mean_states_per_eV_per_atom_in_ranges_from_the_fermi_level": {"−1.5 to 0 eV": 0.34, "−0.3 to 0 eV": 0.098, "0 to 0.3 eV": 0.2, "0 to 1.5 eV": 0.38}, "shares_at_the_fermi_level_percent": {"Ca 3d": 49, "In 5p": 38, "N 2p": 3, "the rest": 10}, "states_at_the_fermi_level_per_eV_per_atom_of_its_element": {"Ca 3d": 0.14, "In 5s": 0.0, "In 5p": 0.26, "N 2p": 0.025}}, "ground_state": {"method": "r²SCAN", "program": "our DFT code", "energy_above_hull_meV_per_atom": 0, "magnetic_order": "ferromagnetic", "kind_of_order_is_decided_in_this_method": false}, "notes_on_the_results": {"notes": ["Within 1.5 eV of the Fermi level the density of states, per eV and atom and averaged over about 0.1 eV, is highest (1.21) at the lower end of that range. Within 1.5 eV of the Fermi level it is lowest (0.028) at −0.30 eV.", "The remaining notes are on the crystal's structure and ground state.", "The magnetic order is undecided, since no order with opposed spins was tried. DFT often gives a metal weak moments that the real one lacks, so this one's may not be real.", "The ground state's bands, in r²SCAN, touch or overlap only slightly, and that functional can close a real gap."]}, "run_times": {"this_property": ["Our DFT code, r²SCAN single point with density of states, 2 runs (34 atoms, 5×5×5 k-mesh, 8×8×8 k-mesh for the density of states, spin-polarised): 2.0 to 2.3 min each on 16 vCPUs (AMD EPYC).", "Of these, the runs added for the analysis of the shells (methods run: r²SCAN) used 37 vCPU-minutes.", "Of these, the runs added for the analysis of the Fermi level (methods run: r²SCAN) used 32 vCPU-minutes.", "A calculation may also rest on runs that weren't added for it."]}}